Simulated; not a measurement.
{"formula": "MgIn6Ga8", "space_group": "R-3", "property": "Bader charges", "method": {"name": "r²SCAN, with Bader's analysis of the density", "program": "our DFT code", "known_error": "In our tests on over 100 crystals, our DFT code's and VASP's mean charges of an element differed by 0.01 e in the median, and by about 0.3 e at most, in perchlorates, where our DFT code's match a calculation with all the electrons."}, "notes": ["Sites are numbered by element in the order of the structure's list, and are given only where an element's atoms differ by 0.05 e or more.", "A Bader charge is not an oxidation state: in a salt it's usually smaller, and in an alloy it also counts how the atoms share the space.", "Our own script averages the atoms' charges, and gives any maximum of the density on a bond between two like atoms of a non-metal or metalloid to those atoms.", "Electrons between the atoms, as in an electride, count as an atom's unless the density has a maximum there."], "caution": "The crystal's structure or ground state is in some doubt; see the notes after the results.", "values": {"mean_charges_e": {"Mg": 1.53, "In": 0.11, "Ga": -0.27}, "charges_of_unlike_sites_e": {"Ga1": -0.01, "Ga2": -0.36}, "mean_basin_volumes_Å3": {"Mg": 6.8, "In": 24.9, "Ga": 21.2}}, "structure": {"cell": {"a": 8.836, "c": 14.467}, "sites": [["Mg", "3a", 0, 0, 0], ["In", "18f", 0.1646, 0.2439, 0.1901], ["Ga", "6c", 0, 0, 0.4108], ["Ga", "18f", 0.0974, 0.7918, 0.6683]], "relaxed_in": "r²SCAN", "starting_structure": "a calculated one from the Alexandria database"}, "ground_state": {"method": "r²SCAN", "program": "our DFT code", "energy_above_hull_meV_per_atom": 76, "magnetic_order": "none"}, "notes_on_the_results": {"notes": ["The remaining notes are on the crystal's structure and ground state.", "The crystal's relaxation moved far from the starting structure."]}, "run_times": {"this_property": ["Our DFT code, r²SCAN single point with Bader charges (15 atoms, 7×7×7 k-mesh): 18 s on 16 vCPUs (AMD EPYC)."]}}